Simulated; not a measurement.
{"formula": "RbAg2PSe4", "space_group": "I-42m", "property": "electric field gradients and quadrupole couplings", "method": {"name": "r²SCAN+rVV10", "program": "dft", "known_error": "In our tests on 74 crystals, 83 quadrupole couplings of various elements lay typically 10% from the measured ones, and within 25% four times in five, though small ones can be far off."}, "notes": ["The gradients are for atoms at rest. Vzz is the tensor's principal value of largest size. A coupling is the size of eQVzz/h, for the isotope's tabulated quadrupole moment Q (Stone, IAEA, INDC(NDS)-0833, 2021).", "The remaining notes are on the crystal's structure and ground state.", "r²SCAN+rVV10 puts Cu's and Ag's filled d levels too high, so such a compound's gap is typically 0.6 to 1.1 eV too narrow, and can close."], "values": {"sites": {"Rb": {"Vzz_1e21_V_per_m2": 0.45, "asymmetry": 0.0, "Vzz_axis": "along c", "isotope": "87Rb", "quadrupole_coupling_size_MHz": 1.47, "highest_NQR_line_MHz": 0.733}, "Ag": {"Vzz_1e21_V_per_m2": 7.77, "asymmetry": 0.0}, "P": {"Vzz_1e21_V_per_m2": 0.56, "asymmetry": 0.0}, "Se": {"Vzz_1e21_V_per_m2": 45.0, "asymmetry": 0.53}}}, "structure": {"cell": {"a": 6.987, "c": 8.528}, "sites": [["Rb", "2a", 0, 0, 0], ["Ag", "4d", 0, 0.5, 0.25], ["P", "2b", 0, 0, 0.5], ["Se", "8i", 0.186, 0.186, 0.3546]], "relaxed_in": "r²SCAN+rVV10", "starting_structure": "a calculated one, made by putting other elements into a structure from the Materials Project or the Crystallography Open Database and relaxing it with the learned potential PET-OMat"}, "ground_state": {"method": "r²SCAN+rVV10", "program": "dft", "energy_above_hull_meV_per_atom": 14, "magnetic_order": "none"}, "run_times": {"this_property": ["r²SCAN+rVV10 single point with electric field gradients (8 atoms, 192 k-points): 22 s on 4 vCPUs (Intel Xeon)."]}}